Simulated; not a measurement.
{"formula": "LaScGaAl", "space_group": "F-43m", "property": "optical response and colour of a metal", "method": {"name": "r²SCAN", "program": "dft", "known_error": "In our tests on 21 metals, its reflectance near 633 nm missed the measured one by 4 percentage points in the median, but by 19 to 28 in copper, TiN and AuAl₂, and in an earlier test by 38 in VN."}, "notes": ["The spectrum is that of independent particles, without local fields or spin–orbit coupling. The free electrons' damping isn't calculated, but taken as 0.1 eV. The transitions between bands are smeared by 0.1 eV, and their lifetimes, which would smooth peaks and dips, are left out.", "A reflectance is a flat surface's at normal incidence, and the colour is that of its mirror reflection in daylight. They and ε are means over polarisations. The film is free-standing and has that mean ε, and the sunlight is AM1.5G. The sphere is far smaller than the wavelength, and a value for a range is a mean over photon energy. The dip is the lowest clear local minimum from 390 to 750 nm, and its place is only rough.", "r²SCAN misplaces the f levels of La, so the transitions from or to them are unreliable.", "The lowest plasmon is taken as the first energy at which ε₁ rises through zero with an ε₂ under 2, or under 5 if that zero is sharp. The strongest peak of energy loss can lie far higher."], "structure": {"cell": {"a": 7.177}, "sites": [["La", "4a", 0, 0, 0], ["Sc", "4b", 0.5, 0.5, 0.5], ["Ga", "4c", 0.25, 0.25, 0.25], ["Al", "4d", 0.75, 0.75, 0.75]], "relaxed_in": "r²SCAN", "starting_structure": "a calculated one from the Alexandria database"}, "values": {"unscreened_plasma_energy_of_free_electrons_eV": 3.93, "lowest_plasmon_eV": 5.25, "interband_onset_eV": 0.33, "reflectance_percent": {"450 nm": 61, "550 nm": 60, "633 nm": 60, "650 nm": 60}, "permittivity_at_633_nm": {"ε1": -1.8, "ε2": 28}, "dip_in_reflectance": {"wavelength_nm": 480, "reflectance_percent": 56}, "interband_ε2": {"0.5 eV": 7.1, "0.75 eV": 24, "1 eV": 34, "1.25 eV": 40, "1.5 eV": 41, "2 eV": 28, "3 eV": 15, "5 eV": 3.9}, "plasmonic_quality_−ε1/ε2_at_633_nm": 0.06, "colour_CIELAB": {"L*": 82, "a*": 2, "b*": 0, "C*": 2}, "sunlight_absorbed_by_an_opaque_piece_percent": 40, "daylight_through_a_10_nm_film_percent": 18, "absorption_of_a_small_sphere_in_water_um2_per_um3": {"400 to 700 nm": 13, "700 to 1350 nm": 3.4}, "mean_interband_ε2_from_800_to_2500_nm": 31}, "ground_state": {"method": "r²SCAN", "program": "dft", "energy_above_hull_meV_per_atom": 134, "magnetic_order": "none"}, "notes_on_the_results": {"notes": ["The mean ε₁ first rises through zero at 0.55 eV, but with an ε₂ of 19 that is too damped to count as a plasmon. The lowest zero that is sharp, or has little loss, is the plasmon at 5.25 eV.", "Up to 8 eV, the mean ε₂ of the transitions between bands has local peaks of 43 at 1.4 eV and 10 at 5.7 eV. It first reaches 1 at 0.33 eV. A clear window, in which it stays under 1 just above the plasmon, is looked for only where the plasmon lies under 5 eV.", "Between 0.5 and 5 eV, a small sphere of it in water absorbs with its most prominent peak at 4.96 eV, where its cross-section for each volume is 120 μm² per μm³ and ε is −2.3 + 4.0i. The sphere's plasmon needs ε₁ near −3.5 and a small ε₂."]}, "run_times": {"this_property": ["r²SCAN single point with independent-particle optics (4 atoms, 9×9×9 k-mesh, 64 bands, k·p interpolation between the k-points): 28 s on 4 vCPUs (Intel Xeon)."]}}